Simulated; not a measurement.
{"formula": "Na5I4Br", "space_group": "I4/mmm", "property": "relaxed structure and formation energy", "method": {"name": "r²SCAN+rVV10", "program": "our DFT code"}, "notes": ["A learned potential took the relaxation's first steps, and DFT finished it. No distortion of lower symmetry was looked for, except any that an order of spins or orbitals brings, so the crystal may be unstable against one.", "The values with spin–orbit coupling rest on a further run, with no atom moved. All the others leave it out. In our tests on six compounds, our DFT code and VASP differed by 0.01 eV per atom on average in the coupling's effect on the formation energy.", "The hull is built from a list of measured and predicted phases of these elements, in the same method. Most of those were relaxed by a learned potential and then loosely by DFT, which in a few left the potential's cell as it was.", "A label such as Na1 counts that element's sites, in the structure's order.", "The formation energy is relative to bcc Na, solid I₂ and solid Br₂.", "Our list of phases has no other structure of this formula, so none was compared.", "The gap of a halide in r²SCAN+rVV10 is typically 25 to 35% too narrow, by our tests.", "With spin–orbit coupling a gap in r²SCAN+rVV10 is usually too narrow, so it needn't be nearer the real one than the gap without."], "structure": {"cell": {"a": 4.467, "c": 31.474}, "sites": [["Na", "2a", 0, 0, 0], ["Na", "4e", 0, 0, 0.2001], ["Na", "4e", 0, 0, 0.4057], ["I", "4e", 0, 0, 0.0981], ["I", "4e", 0, 0, 0.3017], ["Br", "2b", 0, 0, 0.5]], "relaxed_in": "r²SCAN+rVV10", "before_relaxation": {"source": "a calculated one from the Alexandria database", "space_group": "I4/mmm", "cell": {"a": 4.564, "c": 32.11}, "sites": [["Na", "2a", 0, 0, 0], ["Na", "4e", 0, 0, 0.2], ["Na", "4e", 0, 0, 0.4059], ["I", "4e", 0, 0, 0.0981], ["I", "4e", 0, 0, 0.3014], ["Br", "2b", 0, 0, 0.5]]}}, "values": {"formation_energy_eV_per_atom": -1.527, "energy_above_hull_meV_per_atom": 11, "cohesive_energy_eV_per_atom": 2.82, "band_gap_eV": 4.42, "gap_is_direct": true, "least_direct_gap_eV": 4.42, "density_g_per_cm3": 3.71, "volume_Å3_per_atom": 31.4, "magnetic_order": "none", "formation_energy_with_spin_orbit_eV_per_atom": -1.515, "band_gap_with_spin_orbit_eV": 4.09, "least_direct_gap_with_spin_orbit_eV": 4.09, "dimensions_of_bonding": 3, "is_polar": false, "nearest_neighbours_Å": {"Na–Br": 2.97, "Na–I": 3.09}, "neighbours": {"Na1": "2 I at 3.09 Å and 4 Br at 3.16 Å [NaI₂Br₄ octahedron]", "Na2": "6 I (4 at 3.16, 1 at 3.20 and 1 at 3.21 Å) [NaI₆ octahedron]", "Na3": "1 Br at 2.97 Å and 5 I (4 at 3.16 and 1 at 3.27 Å) [NaBrI₅ octahedron]", "I1": "6 Na (1 at 3.09, 4 at 3.16 and 1 at 3.21 Å)", "I2": "6 Na (4 at 3.16, 1 at 3.20 and 1 at 3.27 Å)", "Br": "6 Na (2 at 2.97 and 4 at 3.16 Å)"}, "lowest_mixture_of_other_formulas": [{"formula": "NaI", "space_group": "Fm-3m", "share_of_atoms": 0.8, "formation_energy_eV_per_atom": -1.472, "structure_is_from": "the Materials Project"}, {"formula": "NaBr", "space_group": "Fm-3m", "share_of_atoms": 0.2, "formation_energy_eV_per_atom": -1.8, "structure_is_from": "the Materials Project"}], "energy_above_that_mixture_meV_per_atom": 11}, "notes_on_the_results": {"notes": ["Through its 2 I and 4 Br, Na1 shares edges with 12 Na, and corners with 6 Na (Na–I/Br–Na 180°). Through its 6 I, Na2 shares edges with 12 Na, and corners with 6 Na (Na–I–Na 178 to 180°). Through its 5 I and 1 Br, Na3 shares edges with 12 Na, and corners with 6 Na (Na–Br/I–Na 176 to 180°).", "The relaxed crystal is itself among the listed phases, one from Alexandria.", "No moments survive from a start with parallel spins.", "The band gap is direct, at Γ."], "on_the_method": {"known_error": "On compounds with a large volume per atom in our tests, it missed measured formation enthalpies by 0.06 eV per atom and volumes by 1.7% on average. Its competing phases and elements may have used any of our builds. Put on one zero, their energies agreed within 0.13 meV per atom in nine of ten, but about one magnetic run in fifty ended in another state."}}, "run_times": {"relaxation_and_ground_state": ["The learned potential PET-MAD, first guess at the structure, which DFT may not use (10 atoms): 11 s on 4 vCPUs (AMD EPYC).", "Our DFT code, r²SCAN+rVV10 single point, 3 runs (10 atoms): from 7 s (25 k-points) to 10 s (144 k-points) on 4 vCPUs (AMD EPYC), summing to 26 s.", "Our DFT code, r²SCAN+rVV10 relaxation (10 atoms, 25 k-points, 4 steps): 13 s on 4 vCPUs (AMD EPYC).", "Our DFT code, r²SCAN+rVV10 single point with band energies (10 atoms, 25 k-points, bands at 49 k-points): 7 s on 16 vCPUs (AMD EPYC).", "Our DFT code, r²SCAN+rVV10 single point with band energies, 3 runs (10 atoms, 25 k-points): from 7 s (bands at 4 k-points) to 8 s (bands at 6 k-points) on 4 vCPUs (AMD EPYC), summing to 22 s.", "Our DFT code, r²SCAN+rVV10+SOC single point with band energies, 2 runs (10 atoms, 25 k-points): 7 s (bands at 7 k-points) and 9 s (with a search for the band edges over many further k-points) on 16 vCPUs (AMD EPYC).", "Together these used 11 vCPU-minutes."]}}